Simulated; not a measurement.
{"formula": "V4Rh5As5", "space_group": "I-4", "property": "band gap", "method": {"name": "HSE06, without phonons or spin–orbit coupling, but for the values that name the coupling", "program": "dft", "known_error": "In our tests on 13 compounds of Ru, Rh or Os without moments, to which it gave under 2.3 eV, HSE06's gap was always wider than the measured one, by 0.35 eV on average."}, "notes": ["Coordinates of k are in the reciprocal axes of the conventional cell."], "structure": {"cell": {"a": 9.044, "c": 5.782}, "sites": [["V", "8g", 0.0992, 0.2004, 0.2532], ["Rh", "2a", 0, 0, 0], ["Rh", "8g", 0.107, 0.7125, 0.4814], ["As", "2c", 0, 0.5, 0.25], ["As", "8g", 0.091, 0.2112, 0.7567]], "relaxed_in": "r²SCAN", "starting_structure": "a calculated one from the Open Quantum Materials Database"}, "values": {"band_gap_eV": 1.34, "gap_type": "indirect", "valence_top_at": "zone-boundary point k = (0.5, 0, 0.5)", "conduction_bottom_at": "zone-boundary point k = (0.5, 0.5, 0)", "least_direct_gap_eV": 1.56, "least_direct_gap_at": "zone-boundary point k = (0.5, 0, 0.5)", "band_gap_with_spin_orbit_eV": 1.34}, "ground_state": {"method": "r²SCAN", "program": "dft", "energy_above_hull_meV_per_atom": 79, "band_gap_eV": 0.63, "magnetic_order": "none"}, "notes_on_the_results": {"notes": ["Spin–orbit coupling doesn't change the gap in r²SCAN on this structure, and so is taken not to change HSE06's."]}, "run_times": {"this_property": ["HSE06 single point with band energies (14 atoms, 81 k-points, bands at 5 k-points): 32 s on 16 vCPUs (AMD EPYC).", "r²SCAN+SOC single point with band energies (14 atoms, 81 k-points, with a search for the band edges over many further k-points): 46 s on 16 vCPUs (AMD EPYC).", "Together these used 21 vCPU-minutes.", "Of these, the runs added for a study of the band edges with spin–orbit coupling (methods run: r²SCAN+SOC) used 12 vCPU-minutes.", "A calculation may also rest on runs that weren't added for it."]}}